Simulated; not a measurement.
{"formula": "IrSbTe", "space_group": "P2_13", "property": "point defect", "of": {"defect": "Te vacancy"}, "method": {"name": "HSE06 supercell at one k-point, with the atoms held where r²SCAN left them after a search in PBEsol, and corrected for its size", "program": "VASP 6.6.1, with our DFT code for the band gap and the permittivities, and pydefect 0.10.1 for the correction", "known_error": "Seven anion vacancies' levels were 0.5 eV from measured ones on average."}, "caution": "Some of these results are doubtful; see the notes after them.", "values": {"host_band_gap_eV": 1.26, "stable_charges": [2, 1, 0], "transition_levels": [{"charges": "+2/+1", "above_valence_band_eV": 0.39, "below_conduction_band_eV": 0.87}, {"charges": "+1/0", "above_valence_band_eV": 0.5, "below_conduction_band_eV": 0.76}]}, "structure": {"cell": {"a": 6.448}, "sites": [["Ir", "4a", 0.0021, 0.0021, 0.0021], ["Sb", "4a", 0.6268, 0.6268, 0.6268], ["Te", "4a", 0.3749, 0.3749, 0.3749]], "relaxed_in": "r²SCAN", "starting_structure": "a calculated one from the Materials Project"}, "ground_state": {"method": "r²SCAN", "program": "our DFT code", "energy_above_hull_meV_per_atom": 0, "magnetic_order": "none"}, "notes_on_the_results": {"notes": ["Charges from +2 to −2 were calculated, in a supercell of 48 atoms whose images lie 11.2 Å apart. There, at one mean-value k-point, away from Γ, VASP relaxed 14 defect structures with PBEsol, and then, with r²SCAN, the best at each charge that the defect held. A relaxation stops, often at its first step in the second functional, once it is predicted to gain under 4 meV more in the first or 8 meV in the second, and that gain is counted. One that runs out of steps may have up to 50 meV left. The size correction (after Kumagai and Oba) uses a static permittivity of 23.", "VASP then ran HSE06 on three of the defect's structures and on the perfect cell, with the atoms held. Those are the states that were stable in r²SCAN or might become so, and the hybrid hasn't tested any other charge. The valence-band top is the perfect cell's highest level, moved by r²SCAN's step from its k-point to the true top, and the gap of 1.3 eV is HSE06's by our DFT code. These values leave out spin–orbit coupling, which narrows the ground state's gap by 0.03 eV.", "As the Fermi level rises through the gap, the defect's charge goes from +2 to +1, then 0. (+2/+1) lies 0.39 eV above the valence-band top and 0.87 eV below the conduction-band bottom. (+1/0) lies 0.50 eV above the valence-band top and 0.76 eV below the conduction-band bottom. No negative state was found to be stable in the gap.", "Counting from the valence-band top, the study from r²SCAN's energies, in the same gap, has (+2/+1) at 0.44 eV; (+1/0) at 0.55 eV.", "At a charge of 0, its 3 nearest Ir (at first 2.69 Å away) move about 0.1 Å outwards, and its nearest Sb (at first 2.81 Å away) moves about 0.4 Å inwards. At a charge of +1, with one unpaired electron, its 3 nearest Ir (at first 2.69 Å away) move about 0.1 Å outwards, and its nearest Sb (at first 2.81 Å away) moves about 0.15 Å inwards. At a charge of +2, its 3 nearest Ir (at first 2.69 Å away) move about 0.15 Å outwards, and its nearest Sb (at first 2.81 Å away) moves about 0.1 Å outwards.", "The charge +1 is stable by only 0.05 eV, which is within this method's error, so it may not be stable at all.", "Another form of this crystal is 4 meV per atom lower, so this one may be unstable to a distortion that this supercell can't hold.", "The remaining notes are on the crystal's structure and ground state.", "Without spin–orbit coupling, a narrow gap in r²SCAN of a compound of Sb, Te, Hg or Tl can be too wide as well as too narrow."]}, "run_times": {"this_property": ["Our DFT code, r²SCAN single point (12 atoms, 32 k-points): 9 s on 4 vCPUs (AMD EPYC).", "Our DFT code, HSE06 single point with band energies (12 atoms, 54 k-points, bands at 3 k-points): 92 s on 16 vCPUs (AMD EPYC).", "Our DFT code, r²SCAN single point with band energies (12 atoms, 5×5×5 k-mesh, bands at 4 k-points): 13 s on 4 vCPUs (AMD EPYC).", "Our DFT code, r²SCAN DFPT Γ-point phonons, permittivity and Born charges with their ground state (12 atoms, 5×5×5 k-mesh, further k-points of its own for the field's response): 53 s on 16 vCPUs (AMD EPYC).", "pydefect, finite-size charge corrections, 17 runs: 2 to 3 s each on 4 vCPUs, summing to 42 s.", "Its runs, timed or not, include those on the perfect crystal, and the semilocal search for the defect's structures."]}}